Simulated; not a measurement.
{"formula": "Cs3RbCd2Cl8", "space_group": "P-3m1", "property": "electric field gradients and quadrupole couplings", "method": {"name": "r²SCAN+rVV10", "program": "dft", "known_error": "In our tests on 74 crystals, 83 quadrupole couplings of various elements lay typically 10% from the measured ones, and within 25% four times in five, though small ones can be far off."}, "notes": ["The gradients are for atoms at rest. Vzz is the tensor's principal value of largest size. A coupling is the size of eQVzz/h, for the isotope's tabulated quadrupole moment Q (Stone, IAEA, INDC(NDS)-0833, 2021). A site's number counts its element's sites in the structure's order.", "The remaining notes are on the crystal's structure and ground state.", "The gap of a halide in r²SCAN+rVV10 is typically 25 to 35% too narrow, by our tests."], "values": {"sites": {"Cs1": {"Vzz_1e21_V_per_m2": -6.33, "asymmetry": 0.0, "isotope": "133Cs", "quadrupole_coupling_size_MHz": 0.525, "highest_NQR_line_MHz": 0.112}, "Cs2": {"Vzz_1e21_V_per_m2": -6.61, "asymmetry": 0.0, "isotope": "133Cs", "quadrupole_coupling_size_MHz": 0.549, "highest_NQR_line_MHz": 0.118}, "Rb": {"Vzz_1e21_V_per_m2": -4.62, "asymmetry": 0.0, "isotope": "87Rb", "quadrupole_coupling_size_MHz": 14.9, "highest_NQR_line_MHz": 7.45}, "Cd": {"Vzz_1e21_V_per_m2": -7.8, "asymmetry": 0.0}, "Cl1": {"Vzz_1e21_V_per_m2": 11.9, "asymmetry": 0.0, "Vzz_axis": "along c (towards a neighbouring Cd)", "isotope": "35Cl", "quadrupole_coupling_size_MHz": 23.6, "highest_NQR_line_MHz": 11.8}, "Cl2": {"Vzz_1e21_V_per_m2": 7.64, "asymmetry": 0.06, "Vzz_axis": "towards a neighbouring Cd", "isotope": "35Cl", "quadrupole_coupling_size_MHz": 15.1, "highest_NQR_line_MHz": 7.55}}}, "structure": {"cell": {"a": 7.673, "c": 9.931}, "sites": [["Cs", "1a", 0, 0, 0], ["Cs", "2d", "1/3", "2/3", 0.3937], ["Rb", "1b", 0, 0, 0.5], ["Cd", "2d", "1/3", "2/3", 0.8242], ["Cl", "2d", "1/3", "2/3", 0.0654], ["Cl", "6i", 0.1694, 0.8306, 0.7056]], "relaxed_in": "r²SCAN+rVV10", "starting_structure": "a calculated one from the Alexandria database"}, "ground_state": {"method": "r²SCAN+rVV10", "program": "dft", "energy_above_hull_meV_per_atom": 97, "magnetic_order": "none"}, "notes_on_the_results": {"notes": ["By Löwdin's projections, Cl1's p orbital along the axis of Vzz holds 1.76 electrons, and the two across it 1.94 each on average; Cl2's p orbital along the axis of Vzz holds 1.83 electrons, and the two across it 1.91 each on average. These counts move charge from anions to cations, so they compare only between sites with like neighbours, and to about 0.03 electron. In our tests an imbalance of under 0.2 electron followed the gradient poorly."]}, "run_times": {"this_property": ["r²SCAN+rVV10 single point with electric field gradients (14 atoms, 100 k-points): 31 s on 4 vCPUs (Intel Xeon).", "r²SCAN+rVV10 single point (14 atoms, 100 k-points): 27 s on 4 vCPUs (Intel Xeon).", "Together these used 3.9 vCPU-minutes."]}}